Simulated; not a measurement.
{"formula": "CsNaMoO4·2H2O", "space_group": "P2_12_12_1", "property": "electric field gradients and quadrupole couplings", "method": {"name": "r²SCAN", "program": "dft", "known_error": "In our tests on 74 crystals, 83 quadrupole couplings of various elements lay typically 10% from the measured ones, and within 25% four times in five, though small ones can be far off."}, "notes": ["The gradients are for atoms at rest. Vzz is the tensor's principal value of largest size. A coupling is the size of eQVzz/h, for the isotope's tabulated quadrupole moment Q (Stone, IAEA, INDC(NDS)-0833, 2021). A site's number counts its element's sites in the structure's order.", "Our tests had no ²H. Where water or a CH₃, NH₃ or NH₄ group turns, a measured coupling is an average, and can be far smaller.", "The remaining notes are on the crystal's structure and ground state.", "In a wide-gap oxide of Ti, V, Nb, Ta, Mo or W, the gap in r²SCAN is typically 0 to 15% below the measured edge of absorption, by our tests."], "caution": "Some of these results are doubtful; see the notes after them.", "values": {"sites": {"Cs": {"Vzz_1e21_V_per_m2": 4.55, "asymmetry": 0.25, "isotope": "133Cs", "quadrupole_coupling_size_MHz": 0.378, "highest_NQR_line_MHz": 0.08}, "Na": {"Vzz_1e21_V_per_m2": 0.6, "asymmetry": 0.99, "isotope": "23Na", "quadrupole_coupling_size_MHz": 1.51, "highest_NQR_line_MHz": 0.872}, "Mo": {"Vzz_1e21_V_per_m2": 1.51, "asymmetry": 0.93, "isotope": "95Mo", "quadrupole_coupling_size_MHz": 0.802, "highest_NQR_line_MHz": 0.214}, "O1": {"Vzz_1e21_V_per_m2": 1.84, "asymmetry": 0.29, "isotope": "17O", "quadrupole_coupling_size_MHz": 1.14, "highest_NQR_line_MHz": 0.337}, "O2": {"Vzz_1e21_V_per_m2": 1.39, "asymmetry": 0.29, "isotope": "17O", "quadrupole_coupling_size_MHz": 0.862, "highest_NQR_line_MHz": 0.254}, "O3": {"Vzz_1e21_V_per_m2": -13.2, "asymmetry": 0.83, "isotope": "17O", "quadrupole_coupling_size_MHz": 8.18, "highest_NQR_line_MHz": 2.22}, "O4": {"Vzz_1e21_V_per_m2": -13.2, "asymmetry": 0.83, "isotope": "17O", "quadrupole_coupling_size_MHz": 8.17, "highest_NQR_line_MHz": 2.22}, "O5": {"Vzz_1e21_V_per_m2": 1.18, "asymmetry": 0.77, "isotope": "17O", "quadrupole_coupling_size_MHz": 0.731, "highest_NQR_line_MHz": 0.201}, "O6": {"Vzz_1e21_V_per_m2": 1.79, "asymmetry": 0.16, "isotope": "17O", "quadrupole_coupling_size_MHz": 1.11, "highest_NQR_line_MHz": 0.33}, "H1": {"Vzz_1e21_V_per_m2": 3.6, "asymmetry": 0.11, "isotope": "2H", "quadrupole_coupling_size_MHz": 0.249, "highest_NQR_line_MHz": 0.194}, "H2": {"Vzz_1e21_V_per_m2": 3.34, "asymmetry": 0.12, "isotope": "2H", "quadrupole_coupling_size_MHz": 0.231, "highest_NQR_line_MHz": 0.18}, "H3": {"Vzz_1e21_V_per_m2": 3.26, "asymmetry": 0.14, "isotope": "2H", "quadrupole_coupling_size_MHz": 0.225, "highest_NQR_line_MHz": 0.177}, "H4": {"Vzz_1e21_V_per_m2": 3.46, "asymmetry": 0.12, "isotope": "2H", "quadrupole_coupling_size_MHz": 0.239, "highest_NQR_line_MHz": 0.186}}}, "structure": {"cell": {"a": 6.356, "b": 8.594, "c": 13.627}, "sites": [["Cs", "4a", 0.0659, 0.1442, 0.1406], ["Na", "4a", 0.1318, 0.2405, 0.4934], ["Mo", "4a", 0.0604, 0.089, 0.8608], ["O", "4a", 0.0395, 0.2675, 0.9246], ["O", "4a", 0.1001, 0.9396, 0.9478], ["O", "4a", 0.1209, 0.578, 0.9121], ["O", "4a", 0.1303, 0.707, 0.1288], ["O", "4a", 0.1766, 0.5569, 0.7056], ["O", "4a", 0.2262, 0.9004, 0.2782], ["H", "4a", 0.1332, 0.5848, 0.8407], ["H", "4a", 0.0909, 0.4671, 0.9228], ["H", "4a", 0.1709, 0.7801, 0.181], ["H", "4a", 0.1825, 0.6065, 0.1527]], "relaxed_in": "r²SCAN", "starting_structure": "a measured one from the Crystallography Open Database"}, "ground_state": {"method": "r²SCAN", "program": "dft", "energy_above_hull_meV_per_atom": 0, "magnetic_order": "none"}, "notes_on_the_results": {"notes": ["Where the asymmetry is near 1, Vzz's sign and axis say little."]}, "run_times": {"this_property": ["r²SCAN single point with electric field gradients (52 atoms, 48 k-points): 32 s on 16 vCPUs (AMD EPYC)."]}}